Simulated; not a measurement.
{"material": "amorphous SiO₂/largely crystalline HfO₂ with an oxide layer of 75% Te and 25% Dy", "family": "dipole layers between amorphous silica and largely crystalline hafnia", "design": {"dopant": "Te", "codopant": "Dy", "share": 25}, "added_cations_1e14_per_cm2": {"Dy": 1.81, "Te": 5.44}, "method": "Learned potentials made this structure. NEP89 quenched the two films, and PET-MAD relaxed them, and then, with every mass set to 25 u, melted the middle of the stack at 5000 K, held it at 3200 K for 4.5 ps, cooled it to 1400 K in 9 ps and then to 100 K, and relaxed it. r²SCAN in our DFT code at 500 eV (PAW, Γ point, dipole correction) then relaxed it for up to 12 steps, towards 0.12 eV/Å. Atoms tagged 0 stayed where the potentials put them, and those tagged 2 moved as one body. The undoped stacks' and crystalline oxides' values were calculated beforehand in our DFT code, with the same PAW files. A threshold shift is the vacuum step of a blank, which is the same stack with a layer of HfO₂, less this stack's. The learned potential is poor for open 4f shells, so it melted Y in place of Dy, and only the DFT relaxation tells the two apart. There Dy is trivalent, with its 4f electrons held in the core, so their levels are left out of the gap.", "check_against_measurements": "This method missed its check: for six elements, differences between mean shifts were 0.32 V off, where 0.25 was allowed and predicting no change gives 0.44. That supports a large change's direction, and not its size. The other quantities are unchecked. Measured with Dy alone, in other stacks: about −0.25 V from a 1 nm cap, of which an unknown share reached the interface (Van Elshocht et al., Journal of Vacuum Science and Technology B 27, 209, 2009). No measured shift was compared for Te.", "limits": "There is no silicon channel, gate metal or fixed charge, and the layer was put at the interface by hand. The potentials have no explicit long-range electrostatics. PET-MAD's energies favour large dipoles more than r²SCAN's do, so it probably exaggerates differences between layers. The slab's free faces can set its gap. The melt's height is fixed by an assumed volume for each oxide, which the added thickness mostly repeats.", "note": "This is one small glass. Its step scatters from glass to glass by 0.6 to 1.2 V, depending on the layer, so only the mean of many is a prediction. A state's shares are as our DFT code divides it among the atoms, and another division would give other shares.", "caution": "Some of these results are doubtful; see the notes after them.", "zero_of_the_shifts": "The blank only adds HfO₂ to HfO₂, which should shift nothing, yet its vacuum step lies 0.26 ± 0.05 V from that of the stack with no layer, for an unknown cause. So the zero of these shifts is unsure by about that much, and those from the blank were mostly more negative than the measured ones.", "threshold_shift_of_all_cells_V": {"mean": -0.775, "standard_error": 0.076, "cells": 127, "mean_from_the_stack_with_no_layer": -0.503}, "r2SCAN": {"vacuum_step_hafnia_less_silica_eV": -1.544, "slab_gap_eV": 3.382, "highest_filled_state_shares": {"O": 0.92, "Si": 0.02, "Hf": 0.01, "Dy": 0.0, "Te": 0.05}, "lowest_empty_state_shares": {"O": 0.44, "Si": 0.0, "Hf": 0.07, "Dy": 0.01, "Te": 0.48}, "threshold_shift_V": 0.373, "largest_force_left_eV_per_angstrom": 0.416, "dopants": {"Dy": {"effective_coordination_number": 6.51, "oxygen_bond_angstrom": 2.293, "share_of_its_oxygens_on_Si": 0.0, "share_of_its_oxygens_on_Hf": 0.79}, "Te": {"effective_coordination_number": 3.29, "oxygen_bond_angstrom": 1.927, "share_of_its_oxygens_on_Si": 0.11, "share_of_its_oxygens_on_Hf": 0.74}}, "Si_O_Si_bridges": 44, "oxygens_on_one_Si": 8, "O_O_bonds": 0}, "structure_from_the_learned_potentials": {"cell_angstrom": [10.5, 10.5, 30.0], "elements": "O O O O O Si Si O O O O O O O Si O O Si O O O Si Si Si Si O O Si O O O Si O Si O O O O O O O Si O O O Si O Si O O Si Si O O Si O Si O O Si Si O O O Si O Si O O Si O Si Hf Hf Hf Hf Hf O O O O Hf O O Hf O Hf Hf Hf O O O O Hf O Hf O O O O O O O O O O O O O O O Hf Hf O Hf O Hf O O O Hf O Hf O O O O Hf O Hf O Hf Hf Hf O O O O O O O O O Hf O O Dy O Te O O Te O Dy O Te O O Te O Te O O O O Te O", "tags": "11101111001111100001111010001011000001101101100001000001001011000110000121212121212221212211122211122221221121121221221211112211111121221221221111111111111111111111111", "positions_angstrom": [[3.354, 9.049, 12.723], [2.375, 7.713, 10.624], [2.371, 4.645, 10.017], [6.349, 4.383, 5.829], [6.884, 9.175, 9.019], [3.202, 7.556, 12.035], [10.237, 9.522, 17.759], [4.709, 7.048, 11.712], [3.03, 7.819, 6.182], [0.044, 4.913, 8.56], [7.766, 0.56, 10.67], [10.212, 6.982, 14.828], [9.843, 0.45, 18.548], [7.029, 5.851, 11.997], [3.142, 10.467, 11.966], [4.617, 9.996, 6.35], [5.6, 1.878, 5.836], [1.66, 4.864, 8.616], [2.139, 3.711, 7.584], [2.352, 6.643, 13.08], [6.982, 8.507, 11.503], [4.864, 2.491, 11.992], [2.494, 8.897, 9.503], [7.954, 4.515, 6.094], [6.276, 7.024, 11.226], [3.749, 8.804, 8.531], [10.024, 2.492, 7.515], [2.183, 3.877, 5.963], [5.61, 2.542, 10.507], [4.959, 3.397, 7.909], [1.133, 2.544, 10.692], [8.478, 2.012, 11.086], [3.728, 3.622, 5.533], [8.817, 10.15, 6.23], [9.662, 0.844, 5.498], [1.021, 2.878, 5.368], [1.15, 9.013, 8.528], [3.424, 3.251, 11.852], [6.39, 6.713, 9.612], [2.187, 6.271, 8.021], [1.435, 4.982, 15.082], [2.599, 3.12, 10.489], [5.723, 0.973, 8.308], [0.225, 0.264, 9.963], [2.94, 10.189, 10.382], [6.803, 7.678, 8.381], [1.872, 5.429, 5.554], [10.202, 9.527, 9.012], [5.679, 7.827, 7.212], [4.412, 0.926, 12.274], [5.149, 3.364, 6.281], [10.038, 2.383, 5.887], [9.385, 9.998, 7.731], [8.171, 4.303, 7.709], [5.798, 0.552, 6.726], [3.383, 2.15, 9.446], [9.48, 3.697, 8.457], [8.848, 3.365, 5.348], [9.725, 1.475, 12.021], [4.233, 8.568, 7.016], [7.709, 9.464, 10.38], [8.981, 2.916, 9.804], [7.244, 10.468, 6.346], [8.555, 5.945, 5.577], [9.135, 7.288, 6.296], [7.685, 2.964, 12.056], [4.962, 2.23, 9.039], [8.223, 7.359, 7.655], [0.26, 7.228, 6.474], [1.817, 6.752, 6.51], [8.934, 8.699, 5.495], [0.593, 1.134, 11.263], [1.029, 1.308, 24.216], [5.451, 4.814, 20.522], [3.623, 3.058, 23.131], [0.071, 8.268, 20.632], [8.872, 6.558, 23.108], [4.048, 4.973, 18.952], [2.507, 4.807, 22.836], [3.921, 6.534, 21.005], [7.752, 4.809, 22.824], [3.132, 3.094, 18.827], [4.994, 3.062, 24.605], [7.436, 10.052, 24.641], [6.288, 1.306, 24.228], [9.152, 10.068, 20.967], [3.624, 6.56, 23.129], [7.166, 4.43, 13.347], [8.87, 10.058, 23.107], [2.181, 3.056, 24.652], [3.873, 3.009, 20.809], [4.939, 6.998, 16.954], [6.435, 10.057, 20.866], [6.289, 4.808, 24.225], [10.238, 3.058, 24.583], [1.033, 4.805, 24.218], [1.764, 1.607, 19.449], [7.168, 5.984, 14.793], [9.426, 9.173, 16.425], [5.034, 1.314, 22.646], [5.034, 8.308, 22.644], [7.437, 6.558, 24.639], [2.179, 6.558, 24.645], [2.268, 3.248, 16.919], [7.753, 8.307, 22.82], [10.281, 1.311, 22.626], [6.425, 3.091, 20.904], [9.77, 2.994, 20.772], [10.281, 8.312, 22.628], [6.731, 8.837, 15.566], [1.688, 6.477, 17.332], [6.29, 8.305, 24.223], [7.891, 6.531, 19.229], [7.437, 3.059, 24.641], [1.033, 8.309, 24.216], [4.046, 1.672, 15.608], [3.622, 10.061, 23.128], [4.993, 10.061, 24.6], [6.705, 1.169, 18.938], [2.178, 10.059, 24.649], [2.747, 10.162, 19.134], [9.684, 8.321, 18.841], [5.392, 1.471, 20.587], [4.151, 1.169, 18.714], [10.24, 6.559, 24.582], [4.993, 6.56, 24.604], [6.709, 5.007, 18.875], [5.143, 8.215, 20.567], [1.521, 4.384, 19.237], [2.723, 6.454, 19.025], [9.703, 2.917, 16.67], [10.489, 4.882, 20.483], [8.87, 3.059, 23.108], [0.032, 1.161, 20.346], [2.505, 1.31, 22.833], [10.281, 4.806, 22.63], [3.589, 8.274, 19.152], [2.508, 8.312, 22.835], [5.031, 4.813, 22.645], [1.243, 9.868, 20.532], [10.237, 10.064, 24.582], [7.752, 1.307, 22.83], [6.462, 6.575, 20.828], [8.32, 7.529, 15.563], [3.922, 10.119, 20.934], [9.51, 5.231, 18.842], [6.093, 5.048, 16.714], [5.498, 3.273, 13.228], [7.644, 10.016, 19.361], [1.244, 6.685, 20.408], [4.517, 9.849, 17.114], [1.599, 6.844, 14.963], [5.009, 3.144, 17.671], [0.431, 4.62, 17.196], [1.68, 0.587, 12.358], [4.889, 8.476, 15.841], [1.361, 9.529, 17.773], [4.275, 4.671, 15.443], [8.703, 2.406, 15.208], [9.194, 8.792, 10.06], [5.386, 1.403, 16.973], [9.179, 6.596, 20.975], [7.975, 6.623, 17.191], [9.032, 3.913, 14.149], [6.616, 8.286, 19.051], [3.045, 3.348, 15.128], [6.992, 3.15, 15.657]]}, "structure_after_r2SCAN": {"cell_angstrom": [10.5, 10.5, 30.0], "elements": "O O O O O Si Si O O O O O O O Si O O Si O O O Si Si Si Si O O Si O O O Si O Si O O O O O O O Si O O O Si O Si O O Si Si O O Si O Si O O Si Si O O O Si O Si O O Si O Si Hf Hf Hf Hf Hf O O O O Hf O O Hf O Hf Hf Hf O O O O Hf O Hf O O O O O O O O O O O O O O O Hf Hf O Hf O Hf O O O Hf O Hf O O O O Hf O Hf O Hf Hf Hf O O O O O O O O O Hf O O Dy O Te O O Te O Dy O Te O O Te O Te O O O O Te O", "tags": "11101111001111100001111010001011000001101101100001000001001011000110000121212121212221212211122211122221221121121221221211112211111121221221221111111111111111111111111", "positions_angstrom": [[3.268, 8.943, 12.686], [2.335, 7.663, 10.545], [2.384, 4.636, 10.015], [6.349, 4.383, 5.829], [6.869, 9.158, 9.059], [3.266, 7.508, 11.871], [11.423, 9.211, 17.739], [4.764, 7.155, 11.468], [3.03, 7.819, 6.182], [0.044, 4.913, 8.56], [7.776, 0.54, 10.698], [10.849, 6.829, 14.514], [11.124, 0.165, 18.526], [6.865, 5.8, 12.188], [3.07, 10.38, 11.96], [4.617, 9.996, 6.35], [5.6, 1.878, 5.836], [1.66, 4.864, 8.616], [2.139, 3.711, 7.584], [2.619, 6.411, 12.872], [7.088, 8.442, 11.531], [4.899, 2.333, 11.942], [2.478, 8.876, 9.472], [7.954, 4.515, 6.094], [6.363, 6.978, 11.224], [3.749, 8.804, 8.531], [10.024, 2.492, 7.515], [2.183, 3.877, 5.963], [5.657, 2.447, 10.491], [4.959, 3.397, 7.909], [1.184, 2.532, 10.746], [8.461, 2.022, 11.091], [3.728, 3.622, 5.533], [8.817, 10.15, 6.23], [9.662, 0.844, 5.498], [1.021, 2.878, 5.368], [1.15, 9.013, 8.528], [3.532, 3.224, 11.836], [6.556, 6.649, 9.617], [2.187, 6.271, 8.021], [2.271, 4.873, 15.06], [2.637, 3.123, 10.508], [5.723, 0.973, 8.308], [0.202, 0.291, 9.939], [2.878, 10.159, 10.374], [6.803, 7.678, 8.381], [1.872, 5.429, 5.554], [10.202, 9.527, 9.012], [5.679, 7.827, 7.212], [4.362, 0.809, 12.249], [5.149, 3.364, 6.281], [10.038, 2.383, 5.887], [9.385, 9.998, 7.731], [8.171, 4.303, 7.709], [5.798, 0.552, 6.726], [3.397, 2.145, 9.45], [9.48, 3.697, 8.457], [8.848, 3.365, 5.348], [9.723, 1.486, 12.011], [4.233, 8.568, 7.016], [7.734, 9.44, 10.402], [8.977, 2.915, 9.804], [7.244, 10.468, 6.346], [8.555, 5.945, 5.577], [9.135, 7.288, 6.296], [7.678, 2.973, 12.074], [4.966, 2.22, 9.025], [8.223, 7.359, 7.655], [0.26, 7.228, 6.474], [1.817, 6.752, 6.51], [8.934, 8.699, 5.495], [0.584, 1.128, 11.251], [2.398, 0.983, 24.219], [6.77, 4.486, 20.521], [4.992, 2.733, 23.134], [1.37, 7.958, 20.623], [10.24, 6.233, 23.111], [5.402, 4.65, 18.909], [3.876, 4.481, 22.838], [5.266, 6.195, 21.014], [9.121, 4.484, 22.826], [4.402, 2.797, 18.804], [6.363, 2.737, 24.608], [8.805, 9.727, 24.644], [7.657, 0.981, 24.23], [10.515, 9.734, 20.985], [4.993, 6.234, 23.131], [7.309, 4.374, 13.518], [10.238, 9.732, 23.11], [3.549, 2.73, 24.655], [5.187, 2.684, 20.79], [5.962, 6.683, 17.168], [7.79, 9.759, 20.908], [7.657, 4.482, 24.228], [11.607, 2.732, 24.586], [2.402, 4.48, 24.221], [3.049, 1.287, 19.396], [7.829, 5.937, 14.913], [10.481, 8.864, 16.482], [6.402, 0.989, 22.649], [6.403, 7.983, 22.647], [8.806, 6.233, 24.642], [3.548, 6.233, 24.648], [3.572, 3.099, 16.916], [9.122, 7.982, 22.823], [11.649, 0.986, 22.629], [7.728, 2.728, 20.86], [11.106, 2.671, 20.789], [11.65, 7.987, 22.631], [7.609, 8.65, 15.711], [2.87, 6.194, 17.454], [7.659, 7.98, 24.226], [9.202, 6.195, 19.232], [8.805, 2.734, 24.644], [2.401, 7.984, 24.218], [5.164, 1.373, 15.585], [4.99, 9.736, 23.13], [6.361, 9.736, 24.602], [7.849, 0.726, 18.835], [3.547, 9.733, 24.652], [3.985, 9.818, 18.976], [10.94, 7.991, 18.838], [6.661, 1.126, 20.579], [5.377, 0.866, 18.626], [11.608, 6.234, 24.585], [6.362, 6.234, 24.607], [8.048, 4.639, 18.92], [6.398, 7.913, 20.576], [2.854, 4.078, 19.297], [4.016, 6.127, 19.001], [10.456, 3.485, 16.236], [11.813, 4.581, 20.497], [10.239, 2.734, 23.111], [1.335, 0.822, 20.332], [3.874, 0.985, 22.836], [11.65, 4.481, 22.633], [4.804, 7.976, 19.229], [3.877, 7.986, 22.838], [6.4, 4.487, 22.648], [2.563, 9.528, 20.446], [11.606, 9.738, 24.584], [9.121, 0.982, 22.833], [7.78, 6.285, 20.79], [9.19, 7.33, 15.608], [5.264, 9.838, 20.905], [10.804, 4.915, 18.869], [7.207, 4.79, 16.862], [5.595, 2.922, 13.269], [8.875, 9.667, 19.342], [2.556, 6.38, 20.428], [5.418, 9.525, 17.087], [2.197, 6.679, 14.73], [6.282, 2.796, 17.599], [1.718, 4.366, 17.206], [1.627, 0.523, 12.366], [5.832, 8.064, 15.937], [2.55, 9.217, 17.663], [5.566, 4.42, 15.25], [9.67, 2.723, 14.748], [9.216, 8.78, 10.056], [6.537, 1.036, 16.943], [10.494, 6.281, 20.987], [9.085, 6.306, 17.202], [9.425, 4.192, 13.62], [7.832, 8.028, 19.014], [4.309, 3.038, 15.04], [7.853, 3.004, 15.318]]}, "notes_on_the_results": {"known_limit": "Where our DFT code holds a lanthanide's 4f shell in the core, it uses pslibrary's PAW files with an added f projector. That projector was set by agreement with VASP, so a repeat in VASP isn't wholly independent. "}, "run_times": ["melt and quench of 2 cells with the learned potential PET-MAD, 64 runs (167 atoms): 2,079 to 9,464 s each on 4 vCPUs (AMD EPYC, Intel Xeon).", "r²SCAN relaxation in our DFT code, 127 runs (167 atoms): 166 to 764 s each on 16 vCPUs (AMD EPYC, Intel Xeon).", "HSE06 single point in our DFT code, 4 runs (167 atoms): 463 to 773 s each on 16 vCPUs (AMD EPYC)."]}